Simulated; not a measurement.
{"formula": "LaIrInGa4", "space_group": "P4/mmm", "property": "Bader charges", "method": {"name": "r²SCAN, with Bader's analysis of the density", "program": "our DFT code", "known_error": "In our tests on over 100 crystals, our DFT code's and VASP's mean charges of an element differed by 0.01 e in the median, and by about 0.3 e at most, in perchlorates, where our DFT code's match a calculation with all the electrons."}, "notes": ["A Bader charge is not an oxidation state: in a salt it's usually smaller, and in an alloy it also counts how the atoms share the space.", "Our own script averages the atoms' charges, and gives any maximum of the density on a bond between two like atoms of a non-metal or metalloid to those atoms.", "Electrons between the atoms, as in an electride, count as an atom's unless the density has a maximum there.", "The values leave out spin–orbit coupling."], "values": {"mean_charges_e": {"La": 1.27, "Ir": -1.38, "In": -0.31, "Ga": 0.11}, "mean_basin_volumes_Å3": {"La": 21.0, "Ir": 23.6, "In": 24.5, "Ga": 18.3}}, "structure": {"cell": {"a": 4.5, "c": 7.024}, "sites": [["La", "1a", 0, 0, 0], ["Ir", "1b", 0, 0, 0.5], ["In", "1c", 0.5, 0.5, 0], ["Ga", "4i", 0, 0.5, 0.3156]], "relaxed_in": "r²SCAN", "starting_structure": "a calculated one from the Open Quantum Materials Database"}, "ground_state": {"method": "r²SCAN", "program": "our DFT code", "energy_above_hull_meV_per_atom": 46, "magnetic_order": "none"}, "run_times": {"this_property": ["Our DFT code, r²SCAN single point with Bader charges (7 atoms, 640 k-points): 21 s on 4 vCPUs (AMD EPYC)."]}}